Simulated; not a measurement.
{"formula": "ZnGeO3", "space_group": "Pnma", "property": "lattice thermal conductivity", "of": {"temperature_K": 300}, "method": {"name": "the phonons' Boltzmann equation with three-phonon, four-phonon and isotope scattering, and wave-like tunnelling between branches, on forces from r²SCAN", "program": "The DFT code, phono3py 4.13 and FourPhonon 1.3, with our own scripts for the force constants", "known_error": "In our test of r²SCAN near 300 K on 44 crystals that are bonded in three dimensions, it lay typically 13% above single crystals' measured values and 50% above polycrystals', and one in ten was off by a factor of 2."}, "notes": ["The crystal is taken as perfectly ordered, and any mixing of its elements on one kind of site, as in a solid solution, would usually lower the conductivity, and greatly if their masses differ widely.", "The conductivity is a mean over directions, for the perfect lattice as it is at 0 K, whether or not that survives to this temperature.", "The force constants were fitted to the forces in 70 randomly displaced supercells, with Born charges found by perturbation theory with r²SCAN.", "The strongest bonds set the cubic forces' share, which says little of a loosely held atom.", "The carriers' medians are weighted by the heat that each mode carries, and that of the free path needn't be the product of the other two. These medians follow whichever modes still carry the heat, so more scattering can raise them.", "Branches are counted from the lowest at each wavevector.", "The phonons' mesh has 315 wavevectors, and a listed mode's share of the heat is that of all its equivalent wavevectors together. The modes nearest Γ also stand for the longer waves that the mesh misses, so their shares, and those of the lowest frequencies, depend on the mesh. The four-phonon rates are sampled at random, so the lifetime and share of a mode that is scattered mostly that way can be far off.", "Tunnelling between branches is in the conductivity, and is left out of the shares of the heat and of the medians.", "The grains' walls are taken to scatter every phonon. The values by axis within one grain have the bulk crystal's tunnelling.", "An element's sites are numbered in the order in which the structure lists them.", "Wavevectors q are in the reciprocal axes of the conventional cell.", "The remaining notes are on the crystal's structure and ground state.", "The gap in r²SCAN is typically 20 to 30% too narrow, by our tests."], "structure": {"cell": {"a": 5.073, "b": 7.314, "c": 4.992}, "sites": [["Zn", "4c", 0.0393, 0.25, 0.4951], ["Ge", "4a", 0, 0, 0], ["O", "4c", 0.4419, 0.25, 0.6142], ["O", "8d", 0.191, 0.5608, 0.6849]], "relaxed_in": "r²SCAN", "starting_structure": "a calculated one from the Materials Cloud three-dimensional crystals database, as copied in the data set Massive Atomic Diversity"}, "values": {"conductivity_W_per_m_K": 6.9, "conductivity_by_axis_W_per_m_K": {"a": 6.9, "b": 7.1, "c": 6.6}, "isotopically_pure_conductivity_W_per_m_K": 7.0, "conductivity_in_100_nm_grains_W_per_m_K": 4.9, "conductivity_by_axis_within_one_100_nm_grain_W_per_m_K": {"a": 5.2, "b": 4.9, "c": 4.6}, "frequency_below_which_heat_is_carried_in_100_nm_grains_cm-1": {"50%": 102, "90%": 319}, "percent_of_heat_by_the_lowest_three_branches_in_100_nm_grains": 48, "lattice_thermal_diffusivity_mm2_per_s": 2.0, "isochoric_heat_capacity_MJ_per_m3_K": 3.36, "heat_carriers": {"median_free_path_nm": 28, "median_speed_km_per_s": 3.5, "median_lifetime_ps": 7.8, "percent_of_heat_capacity_that_carries_half_the_heat": 0.57}, "frequency_below_which_heat_is_carried_cm-1": {"50%": 76, "90%": 270}, "percent_of_heat_by_frequency_cm-1": {"0 to 50": 25, "50 to 100": 40, "100 to 150": 9, "150 to 200": 8, "200 to 250": 7, "250 to 300": 4, "300 to 350": 2, "350 to 400": 1, "over 400": 4}, "percent_of_heat_by_branch": {"1": 20, "2": 28, "3": 12, "4": 8, "5": 1, "6": 0, "7 to 60": 30}, "modes_that_carry_the_most_heat": [{"branch": 2, "at": "q = (0, 1/5, 0)", "equivalent_wavevectors": 2, "frequency_cm-1": 39, "speed_km_per_s": 4.2, "lifetime_ps": 58, "percent_of_heat": 4.8}, {"branch": 4, "at": "q = (0, 0, 1/9)", "equivalent_wavevectors": 2, "frequency_cm-1": 57, "speed_km_per_s": 7.3, "lifetime_ps": 24, "percent_of_heat": 4.4}, {"branch": 3, "at": "q = (1/7, 0, 0)", "equivalent_wavevectors": 2, "frequency_cm-1": 74, "speed_km_per_s": 7.2, "lifetime_ps": 14, "percent_of_heat": 3.4}, {"branch": 2, "at": "q = (0, 0, 1/9)", "equivalent_wavevectors": 2, "frequency_cm-1": 31, "speed_km_per_s": 4.1, "lifetime_ps": 59, "percent_of_heat": 3.3}, {"branch": 3, "at": "q = (0, 1/5, 0)", "equivalent_wavevectors": 2, "frequency_cm-1": 65, "speed_km_per_s": 6.7, "lifetime_ps": 15, "percent_of_heat": 3.0}, {"branch": 2, "at": "q = (1/7, 0, 1/9)", "equivalent_wavevectors": 4, "frequency_cm-1": 49, "speed_km_per_s": 3.8, "lifetime_ps": 28, "percent_of_heat": 2.9}, {"branch": 2, "at": "q = (1/7, 1/5, 1/9)", "equivalent_wavevectors": 8, "frequency_cm-1": 60, "speed_km_per_s": 3.6, "lifetime_ps": 16, "percent_of_heat": 2.8}, {"branch": 2, "at": "q = (1/7, 1/5, 0)", "equivalent_wavevectors": 4, "frequency_cm-1": 52, "speed_km_per_s": 3.8, "lifetime_ps": 22, "percent_of_heat": 2.3}], "heat_capacity_weighted_anharmonic_linewidth_percent_of_frequency": 2.4, "cubic_forces_at_classical_thermal_displacements_percent_of_harmonic": 13, "four_phonon_percent_of_heat_carrying_phonons_scattering": 16, "tunnelling_percent_of_conductivity": 11}, "ground_state": {"method": "r²SCAN", "program": "dft", "energy_above_hull_meV_per_atom": 100, "magnetic_order": "none"}, "notes_on_the_results": {"notes": ["The conductivity would be 20% higher without four-phonon scattering, and unchanged in the relaxation-time approximation.", "Our own correction for the longest sound waves, which phono3py's mesh samples poorly, gives 16% of the conductivity.", "Tunnelling isn't calculated again for the mean values without four-phonon scattering, with one isotope of each element and in grains, but is held at 0.73 W/(m K).", "By the fitted force constants, the lowest optical mode at Γ is 42 cm⁻¹, with 65% of its kinetic energy on O (62% on O2), 21% on Zn and 14% on Ge; and the lowest mode of the waves that double the cell, at q = (0, 1/2, 0), is 81 cm⁻¹, moving the atoms mostly along a, with 38% of its kinetic energy on Zn, 37% on Ge and 26% on O (21% on O2).", "A separate calculation of its harmonic spectrum, by frozen waves, found no imaginary mode at its own wavevectors.", "The remaining notes are on the crystal's structure and ground state.", "Another structure of this formula, one from the Materials Project in space group R-3, lies 84 meV per atom below the crystal."]}, "run_times": {"this_property": ["Drawing of randomly displaced supercells: 3 s on 4 vCPUs (AMD EPYC).", "r²SCAN single point, 20 runs: from 13 s (60 atoms, 6 k-points) to 29 s (60 atoms, 2×2×2 k-mesh) on 4 vCPUs (AMD EPYC), summing to 8.1 min.", "r²SCAN single point, 54 runs: from 9 s (60 atoms, 9 k-points) to 28 s (100 atoms, 8 k-points) on 16 vCPUs (AMD EPYC), summing to 15 min.", "r²SCAN DFPT permittivity and Born charges with their ground state (20 atoms, 90 k-points, further k-points of its own for the field's response): 16 s on 16 vCPUs (AMD EPYC).", "phono3py and FourPhonon, phonon Boltzmann transport with three-phonon scattering and randomly sampled four-phonon processes, after a fit of force constants to given forces (20 atoms, 315 three-phonon q-points): 4.8 min on 16 vCPUs (AMD EPYC).", "Together these used 5.8 vCPU-hours."]}}